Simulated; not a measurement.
{"formula": "CaZnSi", "space_group": "P6_3/mmc", "property": "orbital make-up of the electronic states", "method": {"name": "r²SCAN, with Löwdin's projections of the states", "program": "our DFT code", "known_error": "In our tests on 61 crystals, our DFT code and VASP agreed within 0.05 eV on a centre and 1 point on a share nine times in ten, but another choice of orbitals often changes a share by 10 to 60% of itself, and typically moves a centre by 0.1 eV, or by 0.3 for an early metal's d and 0.7 for a metal's p."}, "notes": ["Our DFT code projects the states on free atoms' orbitals, made orthogonal by Löwdin's method, and our own script averages over energy, so counts and shares are approximate.", "A shell's centre is the mean energy of the middle 80% of its filled states, over all its element's atoms, and its marks are the means around their 10% and 90% points. Its count includes its share of the bonds, so a formally empty shell has one too.", "In our tests against measurement (in arXiv:1505.05245 and arXiv:2007.11150), r²SCAN put the d states of Zn and Cd 1.6 to 3.2 eV too high.", "Energies are from the Fermi level, and states are counted down to −17 eV. A shell may have gaps between its marks, so its centre is a mean and needn't be a level. Weight in a distant band can pull a mark far out, and the centre too.", "Densities of states are of both spins, and are converged to about 5%, except beside narrow peaks and in dips. Those at the Fermi level are averaged over about 0.1 eV, so beside a steep edge they take in its tail.", "The rest of the states lies in shells that aren't named, such as most elements' outer s, or in no orbital, as between the atoms. Most metals' empty p shells aren't projected on, so their neighbours' counts and shares take in part of that weight.", "The empty d shell of Ca is projected on for the shares, and not for the counts.", "The d shell of Ca is wide enough to take in part of the neighbours' states, so its weight at the Fermi level can be too high."], "caution": "The crystal's structure or ground state is in some doubt; see the notes after the results.", "values": {"filled_shells": {"Zn 3d": {"electrons_per_atom": 10.0, "centre_eV": -7.9, "lower_mark_eV": -8.2, "upper_mark_eV": -7.5}, "Si 3p": {"electrons_per_atom": 4.3, "centre_eV": -2.46, "lower_mark_eV": -5.5, "upper_mark_eV": -1.0}}, "states_at_the_fermi_level_per_eV_per_atom": 0.14, "mean_states_per_eV_per_atom_in_ranges_from_the_fermi_level": {"−1.5 to 0 eV": 0.33, "−0.3 to 0 eV": 0.055, "0 to 0.3 eV": 0.39, "0 to 1.5 eV": 0.38}, "shares_at_the_fermi_level_percent": {"Ca 3d": 49, "Si 3p": 17, "Zn 3d": 1, "the rest": 33}, "states_at_the_fermi_level_per_eV_per_atom_of_its_element": {"Ca 3d": 0.2, "Zn 3d": 0.003, "Si 3p": 0.071}}, "structure": {"cell": {"a": 4.195, "c": 8.285}, "sites": [["Ca", "2a", 0, 0, 0], ["Zn", "2c", "1/3", "2/3", 0.25], ["Si", "2d", "1/3", "2/3", 0.75]], "relaxed_in": "r²SCAN", "starting_structure": "a calculated one from the Open Quantum Materials Database"}, "ground_state": {"method": "r²SCAN", "program": "our DFT code", "energy_above_hull_meV_per_atom": 0, "magnetic_order": "none"}, "notes_on_the_results": {"notes": ["Within 1.5 eV of the Fermi level the density of states, per eV and atom and averaged over about 0.1 eV, is highest (0.80) at −1.20 eV. It stays above half of that from −2.93 to −0.88 eV, which reaches beyond those 1.5 eV. Within 1.5 eV of the Fermi level it is lowest (0.047) at −0.20 eV.", "The remaining notes are on the crystal's structure and ground state.", "The crystal's relaxation began in space group P6_3mc with 6 atoms in the primitive cell, and ended within 0.03 Å of the higher symmetry of space group P6_3/mmc.", "Learned potentials relaxed some other structures of this formula and put them higher, and DFT didn't calculate them, so one may still be lower."]}, "run_times": {"this_property": ["Our DFT code, r²SCAN single point with density of states, 2 runs (6 atoms, 500 k-points, 2,592-point k-mesh for the density of states): 18 s each on 4 vCPUs (AMD EPYC).", "Of these, the runs added for the analysis of the shells (methods run: r²SCAN) used 72 vCPU-seconds.", "Of these, the runs added for the analysis of the Fermi level (methods run: r²SCAN) used 72 vCPU-seconds.", "A calculation may also rest on runs that weren't added for it."]}}